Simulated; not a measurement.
{"formula": "ScZr3Fe", "space_group": "Pnma", "property": "orbital make-up of the electronic states", "method": {"name": "r²SCAN, with Löwdin's projections of the states", "program": "our DFT code", "known_error": "In our tests on 61 crystals, our DFT code and VASP agreed within 0.05 eV on a centre and 1 point on a share nine times in ten, but another choice of orbitals often changes a share by 10 to 60% of itself, and typically moves a centre by 0.1 eV, or by 0.3 for an early metal's d and 0.7 for a metal's p."}, "notes": ["Our DFT code projects the states on free atoms' orbitals, made orthogonal by Löwdin's method, and our own script averages over energy, so counts and shares are approximate.", "A shell's centre is the mean energy of the middle 80% of its filled states, over all its element's atoms, and its marks are the means around their 10% and 90% points. Its count includes its share of the bonds, so a formally empty shell has one too.", "Energies are from the Fermi level, and states are counted down to −12 eV, or −17 for Sc 3d and Zr 4d. A shell may have gaps between its marks, so its centre is a mean and needn't be a level. Weight in a distant band can pull a mark far out, and the centre too.", "Densities of states are of both spins, and are converged to about 5%, except beside narrow peaks and in dips. Those at the Fermi level are averaged over about 0.1 eV, so beside a steep edge they take in its tail.", "The rest of the states lies in shells that aren't named, such as most elements' outer s, or in no orbital, as between the atoms. Most metals' empty p shells aren't projected on, so their neighbours' counts and shares take in part of that weight.", "The d shell of Sc is wide enough to take in part of the neighbours' states, so its weight in the filled states and at the Fermi level can be too high.", "The remaining notes are on the crystal's structure and ground state.", "r²SCAN puts the magnetic metals Cr, Fe and Co too low in energy beside many of their compounds, so one that has been made can seem unstable, most of all where that element is among its competing phases.", "r²SCAN can give a metal moments that are too large, or that the real one lacks, and can choose the wrong order."], "values": {"filled_shells": {"Sc 3d": {"electrons_per_atom": 1.8, "centre_eV": -1.25, "lower_mark_eV": -2.8, "upper_mark_eV": -0.2}, "Zr 4d": {"electrons_per_atom": 3.1, "centre_eV": -1.54, "lower_mark_eV": -3.0, "upper_mark_eV": -0.3}, "Fe 3d": {"electrons_per_atom": 6.9, "centre_eV": -1.84, "lower_mark_eV": -2.9, "upper_mark_eV": -0.7}}, "states_at_the_fermi_level_per_eV_per_atom": 0.89, "mean_states_per_eV_per_atom_in_ranges_from_the_fermi_level": {"−1.5 to 0 eV": 1.24, "−0.3 to 0 eV": 0.98, "0 to 0.3 eV": 0.94, "0 to 1.5 eV": 1.13}, "shares_at_the_fermi_level_percent": {"Zr 4d": 57, "Sc 3d": 19, "Fe 3d": 8, "the rest": 17}, "states_at_the_fermi_level_per_eV_per_atom_of_its_element": {"Sc 3d": 0.83, "Zr 4d": 0.84, "Fe 3d": 0.34}}, "structure": {"cell": {"a": 10.549, "b": 3.246, "c": 12.478}, "sites": [["Sc", "4c", 0.1881, 0.25, 0.0109], ["Zr", "4c", 0.0411, 0.25, 0.6028], ["Zr", "4c", 0.2826, 0.25, 0.7559], ["Zr", "4c", 0.4683, 0.25, 0.3219], ["Fe", "4c", 0.1515, 0.25, 0.408]], "relaxed_in": "r²SCAN", "starting_structure": "a calculated one from the Alexandria database"}, "ground_state": {"method": "r²SCAN", "program": "our DFT code", "energy_above_hull_meV_per_atom": 132, "magnetic_order": "antiferromagnetic"}, "notes_on_the_results": {"notes": ["Within 1.5 eV of the Fermi level the density of states, per eV and atom and averaged over about 0.1 eV, is highest (1.70) at −0.90 eV. Within 1.5 eV of the Fermi level it is lowest (0.84) at +0.60 eV."]}, "run_times": {"this_property": ["Our DFT code, r²SCAN single point with density of states (20 atoms, 132 k-points, 840-point k-mesh for the density of states, spin-polarised): 11 min on 16 vCPUs (Intel Xeon)."]}}